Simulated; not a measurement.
{"formula": "Ag3O", "space_group": "P2_1/m", "property": "relaxed structure and formation energy", "method": {"name": "r²SCAN", "program": "dft", "known_error": "On compounds other than oxides and halides in our tests, it missed measured formation enthalpies by 0.06 eV per atom and volumes by 1.6% on average. Its competing phases and elements may have used any of our builds. Put on one zero, their energies agreed within 0.13 meV per atom in nine of ten, but about one magnetic run in fifty ended in another state."}, "notes": ["A learned potential took the relaxation's first steps, and DFT finished it. No distortion of lower symmetry was looked for, except any that an order of spins or orbitals brings, so the crystal may be unstable against one.", "The hull is built from a list of measured and predicted phases of these elements, in the same method. Most of those were relaxed by a learned potential and then loosely by DFT, which in a few left the potential's cell as it was.", "In our tests the cohesive energies of 22 transition metals missed by 0.4 eV per atom on average, and a compound carries its elements' errors in proportion.", "The states at the Fermi level are averaged over about 0.1 eV.", "A label such as Ag1 counts that element's sites, in the structure's order.", "The formation energy is relative to fcc Ag and O₂ molecules."], "structure": {"cell": {"a": 6.187, "b": 2.985, "c": 6.733, "beta": 104.16}, "sites": [["Ag", "2e", 0.0833, 0.25, 0.3604], ["Ag", "2e", 0.2167, 0.25, 0.952], ["Ag", "2e", 0.6079, 0.25, 0.3312], ["O", "2e", 0.6898, 0.25, 0.7747]], "relaxed_in": "r²SCAN", "before_relaxation": {"source": "a calculated one from the Alexandria database", "space_group": "P2_1/m", "cell": {"a": 6.217, "b": 3.021, "c": 6.917, "beta": 103.68}, "sites": [["Ag", "2e", 0.0861, 0.25, 0.3623], ["Ag", "2e", 0.2117, 0.25, 0.95], ["Ag", "2e", 0.6057, 0.25, 0.3299], ["O", "2e", 0.6912, 0.25, 0.7809]]}}, "values": {"formation_energy_eV_per_atom": -0.079, "energy_above_hull_meV_per_atom": 49, "cohesive_energy_eV_per_atom": 2.94, "band_gap_eV": 0.0, "states_at_fermi_level_per_eV_per_atom": 0.13, "unenhanced_sommerfeld_coefficient_mJ_per_K2_per_mol_of_atoms": 0.31, "density_g_per_cm3": 9.36, "volume_Å3_per_atom": 15.07, "magnetic_order": "none", "dimensions_of_bonding": 3, "is_polar": false, "nearest_neighbours_Å": {"Ag–O": 2.33}, "neighbours": {"Ag1": "2 O at 2.38 Å (78° apart) and 10 Ag at 2.79 to 3.06 Å", "Ag2": "2 O at 2.33 Å (80° apart) and 8 Ag at 2.84 to 3.06 Å", "Ag3": "3 O (2 at 2.34 and 1 at 2.90 Å, the nearest two 79° apart) and 8 Ag at 2.84 to 3.06 Å", "O": "7 Ag (6 at 2.33 to 2.38 and 1 at 2.90 Å)"}, "lowest_mixture_of_other_formulas": [{"formula": "Ag2O", "space_group": "Pn-3m", "share_of_atoms": 0.75, "formation_energy_eV_per_atom": -0.148, "structure_is_from": "the Materials Project"}, {"formula": "Ag", "share_of_atoms": 0.25}], "energy_above_that_mixture_meV_per_atom": 32}, "measured": ["Measured on Ag3O (P-31m): volume 15.16 Å³/atom (diffraction)."], "notes_on_the_results": {"notes": ["Through their 2 O, Ag1 and Ag2 each share edges with 2 Ag, and corners with 8 Ag (Ag–O–Ag 65 to 141°). Through its 3 O, Ag3 shares edges with 4 Ag, and corners with 10 Ag (Ag–O–Ag 65 to 141°).", "The crystal lies 49 meV per atom above another structure of this formula, a measured one (COD 7109278) in space group P-31m. That structure has a formation energy of −0.128 eV per atom and 15.2 Å³ per atom, and is listed with 8 atoms in its primitive cell. On its own mesh of k-points, that structure's gap is zero in r²SCAN.", "No lower state came from starting with parallel spins."]}, "run_times": {"relaxation_and_ground_state": ["The learned potential PET-MAD, first guess at the structure, which DFT may not use (8 atoms): 19 s on 4 vCPUs (AMD EPYC).", "r²SCAN single point, 4 runs (8 atoms): from 20 s (80 k-points, spin-polarised) to 33 s (280 k-points, spin-polarised, light settings) on 4 vCPUs (Intel Xeon), summing to 1.7 min.", "r²SCAN single point (8 atoms, 720 k-points): 15 s on 16 vCPUs (Intel Xeon).", "r²SCAN relaxation (8 atoms, 320 k-points, 7 steps): 52 s on 16 vCPUs (Intel Xeon).", "r²SCAN single point with band energies (8 atoms, 360 k-points, bands at 498 k-points): 11 s on 16 vCPUs (Intel Xeon).", "Together these used 29 vCPU-minutes."]}}